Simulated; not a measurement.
{"molecule": "Ir(CNMe)", "what": "How (methyl isocyanide)iridium ionises, takes up an electron and breaks into ions, in the gas", "formula": "C2H3IrN", "ligands": {"CNMe": "methyl isocyanide"}, "about": "Each species is calculated as one molecule in vacuum, in its lowest form found. Molecules are chosen to fill series, and some have never been made.", "series": ["The ions of M(CNMe), in the gas", "The ions of IrL (L neutral), in the gas", "Ions by the loss of CNMe from M(CNMe), in the gas", "Ions by the loss of L from IrL (L neutral), in the gas"], "method": {"program": "PySCF 2.15.1, with density fitting. Our own code converges most of its orbitals, by direct minimisation, moves the atoms, and does some of its sums in a faster order.", "structures": "Relaxed in ωB97X-D3(BJ) and def2-TZVP (def2-SVP on C and H past 12 atoms), with core potentials beyond Kr, and with diffuse s and p functions for an anion. Differences of its forces gave the harmonic vibrations. Hirshfeld's charges and spins rest on spherical, spin-restricted Hartree–Fock atoms in their ground configurations, with fractional fillings.", "search": "A neutral's shapes, conformers and spins were searched with the learned potential OrbMol-v2, and then with DFT. Each ion was relaxed in its likely spins, first in def2-SVP, from the neutral's structure, from forms that the potential proposed and, with up to 8 atoms, from stretched and bent ones. It's the lowest form that any start reached, even if its bonds changed. Other isomers weren't searched for, and may lie lower.", "energies": "Differences of single points on those structures, with all electrons and scalar relativity (X2C), in x2c-TZVPPall with diffuse s, p and d functions (on H, x2c-TZVPall with a diffuse s). Each electronic state is the lowest found in ωB97X-D3(BJ), and the other methods start from it. Open shells are unrestricted, and so is a singlet where that was found to lower it. The main method is ωB97M-V, whose VV10 term is added after convergence, and B2GP-PLYP is a double hybrid. Each species has the spin that is lowest in ωB97M-V, unless all three other functionals put another lower. PBE0, and r²SCAN more so, tend to spread a hole or an extra electron too widely, which makes such ions too stable. An anion counts only if it holds its electron, in ωB97M-V and at its own structure, since the energy of one that doesn't depends on the basis.", "CCSD(T)": "On BHandHLYP's determinant of the same state, in x2c-QZVPPall with diffuse s to f functions (on H, x2c-TZVPPall with diffuse s and p). The empty orbitals are cut to the natural ones with fillings over about 10⁻⁴, and MP2 adds the rest. The valence is correlated, with the outer core of groups 1 to 12 and the filled d shell of groups 13 and 14. It isn't extrapolated to a complete basis.", "shared_terms": "Every method's value includes the same spin–orbit shift, from two-component X2C with Boettger's screening, in a split-valence basis, with 30% exact and 70% non-collinear Slater exchange, whose spin part is scaled where a transition metal's spin would otherwise change. In tests that scaling itself lowered a state by up to 0.14 eV (2% of an ionisation energy), and which states had it isn't recorded. The shift can also miss much of a degenerate level's lowering, which matters most in small radicals of heavy metals. Adiabatic values and thresholds are for 0 K, with the same unscaled zero-point energies. Vertical ones have none. An affinity is positive where the anion lies below the neutral.", "neutrals_whose_search_was_refined_in_PBE0-D3(BJ)_in_dft": ["CNMe"]}, "checks_against_measurements": ["On 24 measured vertical ionisation energies of transition metals' compounds (d⁰ and d¹⁰ halides and oxides, metallocenes and two carbonyls), ωB97M-V is off by a mean of 0.22 eV (2.3%), which passes the limit of 5% that was set beforehand, as do its trends. It had no case like this one, so this counts as unchecked.", "On 23 measured adiabatic ionisation energies of transition metals' compounds (small oxides, carbonyls, Cp compounds and three monofluorides), ωB97M-V is off by a mean of 0.22 eV (2.9%), which passes the limit of 5% that was set beforehand, as do its trends. It had no case like this one, so this counts as unchecked.", "On 36 measured adiabatic electron affinities of transition metals' compounds (mostly oxides and carbonyls, with only two halides), ωB97M-V is off by a mean of 0.20 eV (9.8%), which passes the limit of 12% that was set beforehand, as do its trends. It had no case like this one, so this counts as unchecked.", "On 14 measured vertical detachment energies (two thirds of them of metal halides' closed-shell anions), ωB97M-V is off by a mean of 0.13 eV (2.7%), but that is too few to judge. It gave no value for 1 more. Its mean signed error is -2.0%, and its largest is 0.22 eV. Its differences between related molecules are 17% off, and 5 of the 5 that are clearly not zero have the right sign. The other methods' mean errors are PBE0-D3(BJ) 11.1% on 14, r²SCAN-D4 15.0% on 14, B2GP-PLYP-D3(BJ) 5.4% on 14, CCSD(T) 1.2% on 14.", "On 16 measured thresholds of dissociative ionisation (of halomethanes, three hydrides and three carbonyls), ωB97M-V is off by a mean of 0.25 eV (2.1%), which passes the limit of 3% that was set beforehand, as do its trends. It had no case like this one, so this counts as unchecked.", "Vertical affinities and the other thresholds have no check of their own."], "check_of_the_search": "120 of these molecules, of up to 25 atoms, were drawn at random and calculated again from other starts, with twice the search. Of 63 main-group ones, 59 kept their ionisation energies and adiabatic affinity within 0.05 eV (about 0.5% of an ionisation energy), and in 1 a value changed by over 0.2 eV or only one search found the ion. Of 57 with a transition metal, 54 kept their ionisation energies and adiabatic affinity within 0.05 eV (about 0.5% of an ionisation energy), and in none a value changed by over 0.2 eV or only one search found the ion.", "check_in_a_second_code": "Psi4 1.11 repeated ωB97M-V's single points for 56 small molecules drawn at random, from its own first guess and with no search for the electronic state. Of 99 adiabatic ionisation energies and affinities, 88 agree within 0.02 eV (about 0.2% of an ionisation energy, or 1% of an affinity), and 9 differ by over 0.1 eV. In 8 of those Psi4's total energies are the higher, as they would be if it stopped in a higher state. The median difference is 0.3 meV. ", "doubts": ["Some of these results are doubtful; see the notes after them."], "ionisation": {"vertical_ionisation_energy": {"eV": {"ωB97M-V": 7.25, "PBE0-D3(BJ)": 7.31, "r²SCAN-D4": 7.44, "B2GP-PLYP-D3(BJ)": 7.49, "CCSD(T)": 7.48}, "agreement": "They agree on its sign, and span 0.24 eV (3% of ωB97M-V's).", "of_which_eV": {"spin–orbit": -0.04}}, "adiabatic_ionisation_energy": {"eV": {"ωB97M-V": 7.14, "PBE0-D3(BJ)": 7.3, "r²SCAN-D4": 7.47, "B2GP-PLYP-D3(BJ)": 7.47, "CCSD(T)": 7.42}, "agreement": "They agree on its sign, and span 0.33 eV (5% of ωB97M-V's).", "of_which_eV": {"zero-point": 0.02, "spin–orbit": -0.04}}, "the_ion's_relaxation_from_the_neutral's_structure_in_ωB97M-V_eV": -0.13, "the_orbital_that_is_emptied_in_ωB97M-V": {"percent_on": {"Ir 6s": 53, "Ir 5d": 43}, "rms_radius_Å": 1.5, "without_that_electron_it_is_a": "triplet"}}, "attachment": {"vertical_electron_affinity": {"eV": {"ωB97M-V": -0.01, "PBE0-D3(BJ)": 0.27, "r²SCAN-D4": 0.36, "B2GP-PLYP-D3(BJ)": 0.51, "CCSD(T)": 0.52}, "agreement": "They leave its sign open, as one is within 0.05 eV of zero, and span 0.53 eV.", "of_which_eV": {"spin–orbit": -0.33}}, "adiabatic_electron_affinity": {"eV": {"ωB97M-V": 0.53, "PBE0-D3(BJ)": 0.81, "r²SCAN-D4": 0.97, "B2GP-PLYP-D3(BJ)": 1.16, "CCSD(T)": 1.12}, "agreement": "They agree on its sign, and span 0.63 eV (119% of ωB97M-V's).", "of_which_eV": {"zero-point": 0.02, "spin–orbit": -0.33}}, "anion's_vertical_detachment_energy": {"eV": {"ωB97M-V": 0.86, "PBE0-D3(BJ)": 1.08, "r²SCAN-D4": 1.13, "B2GP-PLYP-D3(BJ)": 1.37, "CCSD(T)": 1.34}, "agreement": "They agree on its sign, and span 0.51 eV (59% of ωB97M-V's).", "of_which_eV": {"spin–orbit": -0.35}}, "the_ion's_relaxation_from_the_neutral's_structure_in_ωB97M-V_eV": -0.52, "the_extra_electron's_orbital_in_the_relaxed_anion_in_ωB97M-V": {"percent_on": {"Ir 5d": 98}, "rms_radius_Å": 1.1, "without_that_electron_it_is_a": "doublet"}}, "breaking": {"a_threshold_is": "The least energy that an electron has to bring, for two parts at rest in their lowest forms. An ion can appear later than that, since no barrier or rate of breaking is calculated, and attachment happens only at the molecule's resonances, which aren't calculated either. A negative threshold means that the step gives out energy. To break a bond into neutrals or an ion pair, an electron usually has to excite the molecule first, which can take several eV more than the energy given. Only the breaks that are listed were calculated, and another, such as one within a ligand or the loss of H2 or HX, may need less.", "breaks": [{"parts": [{"species": "Ir", "name": "iridium atom", "spins": {"Ir": "quartet", "Ir⁺": "quintet", "Ir⁻": "triplet"}, "in_ωB97M-V_eV": {"adiabatic ionisation energy": 8.86, "adiabatic electron affinity": 1.39}}, {"species": "CNMe", "name": "methyl isocyanide", "spins": {"CNMe": "singlet", "CNMe⁺": "doublet", "CNMe⁻": "doublet"}, "in_ωB97M-V_eV": {"adiabatic ionisation energy": 11.43, "adiabatic electron affinity, to CNMe⁻ (as loosely held pieces)": -0.23}, "notes": ["CNMe⁻ has 1 stretched or broken N–C bond (3.40 Å). Without the long bond, its pieces are CN (Hirshfeld charge -0.92) and CH3 (Hirshfeld charge -0.08).", "In the search's def2-SVP, the lowest form with the neutral's bonds is a doublet 0.9 eV higher, which may not be a minimum."]}], "thresholds": [{"bond dissociation energy at 0 K": "Ir(CNMe) → Ir + CNMe", "eV": {"ωB97M-V": 2.52, "PBE0-D3(BJ)": 2.84, "r²SCAN-D4": 3.11, "B2GP-PLYP-D3(BJ)": 2.97, "CCSD(T)": 2.76}, "agreement": "They agree on its sign, and span 0.59 eV (23% of ωB97M-V's).", "of_which_eV": {"zero-point": -0.05, "spin–orbit": -0.26}}, {"dissociative ionisation": "e⁻ + Ir(CNMe) → Ir⁺ + CNMe + 2 e⁻", "eV": {"ωB97M-V": 11.38, "PBE0-D3(BJ)": 11.7, "r²SCAN-D4": 11.95, "B2GP-PLYP-D3(BJ)": 11.78, "CCSD(T)": 11.43}, "agreement": "They agree on its sign, and span 0.57 eV (5% of ωB97M-V's).", "of_which_eV": {"zero-point": -0.05, "spin–orbit": -0.2}, "dissociation_energy_of_Ir(CNMe)⁺_into_these_in_ωB97M-V_eV": 4.24}, {"dissociative ionisation": "e⁻ + Ir(CNMe) → Ir + CNMe⁺ + 2 e⁻", "eV": {"ωB97M-V": 13.95, "PBE0-D3(BJ)": 14.02, "r²SCAN-D4": 14.17, "B2GP-PLYP-D3(BJ)": 14.23, "CCSD(T)": 14.02}, "agreement": "They agree on its sign, and span 0.28 eV (2% of ωB97M-V's).", "of_which_eV": {"zero-point": -0.05, "spin–orbit": -0.26}, "dissociation_energy_of_Ir(CNMe)⁺_into_these_in_ωB97M-V_eV": 6.81}, {"dissociative attachment": "e⁻ + Ir(CNMe) → Ir⁻ + CNMe", "eV": {"ωB97M-V": 1.12, "PBE0-D3(BJ)": 1.43, "r²SCAN-D4": 1.52, "B2GP-PLYP-D3(BJ)": 1.47, "CCSD(T)": 1.11}, "agreement": "They agree on its sign, and span 0.41 eV (37% of ωB97M-V's).", "of_which_eV": {"zero-point": -0.05, "spin–orbit": -0.03}, "dissociation_energy_of_Ir(CNMe)⁻_into_these_in_ωB97M-V_eV": 1.66}, {"dissociative attachment": "e⁻ + Ir(CNMe) → Ir + CNMe⁻ (as loosely held pieces)", "eV": {"ωB97M-V": 2.75, "PBE0-D3(BJ)": 3.16, "r²SCAN-D4": 3.2, "B2GP-PLYP-D3(BJ)": 3.14, "CCSD(T)": 2.92}, "agreement": "They agree on its sign, and span 0.45 eV (16% of ωB97M-V's).", "of_which_eV": {"zero-point": -0.3, "spin–orbit": -0.26}, "dissociation_energy_of_Ir(CNMe)⁻_into_these_in_ωB97M-V_eV": 3.28}, {"ion pair": "e⁻ + Ir(CNMe) → Ir⁺ + CNMe⁻ (as loosely held pieces) + e⁻", "eV": {"ωB97M-V": 11.61, "PBE0-D3(BJ)": 12.02, "r²SCAN-D4": 12.04, "B2GP-PLYP-D3(BJ)": 11.95, "CCSD(T)": 11.59}, "agreement": "They agree on its sign, and span 0.45 eV (4% of ωB97M-V's).", "of_which_eV": {"zero-point": -0.3, "spin–orbit": -0.2}}]}], "notes": ["In ωB97M-V the lowest dissociative ionisation here is e⁻ + Ir(CNMe) → Ir⁺ + CNMe + 2 e⁻, at 11.38 eV. It's the lowest in the other methods too.", "In ωB97M-V the lowest dissociative attachment here is e⁻ + Ir(CNMe) → Ir⁻ + CNMe, at 1.12 eV. It's the lowest in the other methods too."]}, "structures": [{"species": "Ir(CNMe)", "spin": "doublet", "⟨S²⟩_in_ωB97M-V": 0.76, "spins_relaxed": ["doublet", "quartet"], "starts_relaxed": {"by the learned potential": 54, "by DFT": 10}, "in_ωB97X-D3(BJ)": {"parts": [{"part": "Ir", "count": 1, "Hirshfeld_charge_e": -0.08, "Hirshfeld_spin": 1.02}, {"part": "CNMe", "count": 1, "distances_Å": {"Ir–C": 1.805}, "Hirshfeld_charge_e": 0.08, "Hirshfeld_spin": -0.03}], "zero_point_energy_eV": 1.293, "harmonic_wavenumbers_cm⁻¹": "70 75 381 382 447 1085 1150 1151 1465 1500 1500 2281 3070 3147 3148", "atoms_Å": "Ir 0.000 0.000 0.000; C 0.552 -0.607 1.608; N 0.910 -1.000 2.651; C 1.349 -1.489 3.906; H 0.513 -1.519 4.607; H 2.127 -0.836 4.308; H 1.754 -2.496 3.792"}}, {"species": "Ir(CNMe)⁺", "spin": "triplet", "⟨S²⟩_in_ωB97M-V": 2.0, "spins_relaxed": ["singlet", "triplet", "quintet"], "electronic_energies_of_other_low_spins_over_this_one_eV": {"singlet": {"ωB97M-V": 0.22, "PBE0-D3(BJ)": 0.23, "r²SCAN-D4": 0.23, "B2GP-PLYP-D3(BJ)": 0.25, "note": "This is a mixture of spins (⟨S²⟩ is 0.98 in ωB97M-V), so the pure singlet's gap may differ much. It's probably about twice as large."}}, "starts_relaxed": {"by the learned potential": 40, "by DFT": 7}, "in_ωB97X-D3(BJ)": {"parts": [{"part": "Ir", "count": 1, "Hirshfeld_charge_e": 0.62, "Hirshfeld_spin": 1.97}, {"part": "CNMe", "count": 1, "distances_Å": {"Ir–C": 1.897}, "Hirshfeld_charge_e": 0.38, "Hirshfeld_spin": 0.03}], "zero_point_energy_eV": 1.309, "harmonic_wavenumbers_cm⁻¹": "156 158 382 405 407 990 1150 1150 1457 1486 1486 2406 3098 3195 3195", "atoms_Å": "Ir 0.000 0.000 0.000; C 1.371 0.591 -1.170; N 2.201 0.949 -1.880; C 3.236 1.395 -2.767; H 3.729 0.521 -3.191; H 2.782 1.995 -3.555; H 3.947 1.992 -2.197"}}, {"species": "Ir(CNMe)⁻", "spin": "singlet", "spins_relaxed": ["singlet", "triplet"], "electronic_energies_of_other_low_spins_over_this_one_eV": {"triplet": {"ωB97M-V": 0.47, "PBE0-D3(BJ)": 0.62, "r²SCAN-D4": 0.61, "B2GP-PLYP-D3(BJ)": 0.97}}, "starts_relaxed": {"by the learned potential": 36, "by DFT": 6}, "in_ωB97X-D3(BJ)": {"parts": [{"part": "Ir", "count": 1, "Hirshfeld_charge_e": -0.59}, {"part": "CNMe", "count": 1, "distances_Å": {"Ir–C": 1.714}, "Hirshfeld_charge_e": -0.41}], "zero_point_energy_eV": 1.273, "harmonic_wavenumbers_cm⁻¹": "59 150 423 526 657 1080 1125 1151 1436 1498 1505 1818 3000 3045 3066", "atoms_Å": "Ir 0.000 0.000 0.000; C -0.892 1.392 0.451; N -1.550 2.396 0.783; C -1.023 3.723 0.529; H -0.045 3.698 0.033; H -0.916 4.279 1.469; H -1.714 4.293 -0.106"}}], "notes_on_the_results": {"doubts": ["ωB97M-V is 0.59 eV from CCSD(T) for the adiabatic electron affinity (and over 0.35 eV for the anion's vertical detachment energy and the vertical electron affinity), so the main value is unsure.", "CCSD(T) is unsure, since its triples move it by 0.66 eV for e⁻ + Ir(CNMe) → Ir⁺ + CNMe + 2 e⁻ (and over 0.6 eV for 1 more threshold).", "The spin–orbit shift, which is only rough for a transition metal's ions, is 0.35 eV for the anion's vertical detachment energy (and over 0.3 eV for the adiabatic electron affinity and the vertical electron affinity).", "The methods disagree on the spin of Ir⁺: the triplet is lower in ωB97M-V, by up to 0.13 eV. The relaxed Ir⁺ is taken as the quintet in every method."]}, "run_times": ["search over shapes, conformers and spins, with the learned potential OrbMol-v2 (7 atoms): 34 s on 4 vCPUs (AMD EPYC).", "ωB97X-D3(BJ) relaxations of a neutral species, with its vibrations, and its single points in four functionals and with spin–orbit coupling, and its ions at that structure, its Hartree–Fock orbitals and its dipole in small fields, in PySCF, 3 runs (1 to 7 atoms): 98 to 914 s each on 4 vCPUs (AMD EPYC, Intel Xeon).", "CCSD(T) in a quadruple-zeta basis, in PySCF, 6 runs (7 atoms): 144 to 576 s each on 16 vCPUs (AMD EPYC).", "search over the ions' shapes, conformers and spins, with the learned potential OrbMol-v2, 2 runs (6 to 7 atoms): 18 to 33 s each on 4 vCPUs (AMD EPYC, Intel Xeon).", "ωB97X-D3(BJ) relaxations of a cation, with its vibrations, and its single points in four functionals and with spin–orbit coupling, in PySCF, 3 runs (1 to 7 atoms): 110 to 651 s each on 4 vCPUs (AMD EPYC).", "ωB97X-D3(BJ) relaxations of an anion, with its vibrations, and its single points in four functionals and with spin–orbit coupling, in PySCF, 3 runs (1 to 7 atoms): 156 to 1,031 s each on 4 vCPUs (AMD EPYC, Intel Xeon).", "CCSD(T) in a quadruple-zeta basis, in PySCF, 6 runs (1 to 6 atoms): 36 to 87 s each on 4 vCPUs (AMD EPYC, Intel Xeon)."]}